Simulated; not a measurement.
{"formula": "MoO3", "space_group": "Pm-3m", "property": "electric field gradients and quadrupole couplings", "method": {"name": "r²SCAN", "program": "dft", "known_error": "In our tests on 74 crystals, 83 quadrupole couplings of various elements lay typically 10% from the measured ones, and within 25% four times in five, though small ones can be far off."}, "notes": ["The gradients are for atoms at rest. Vzz is the tensor's principal value of largest size. A coupling is the size of eQVzz/h, for the isotope's tabulated quadrupole moment Q (Stone, IAEA, INDC(NDS)-0833, 2021)."], "caution": "The crystal's structure or ground state is in some doubt; see the notes after the results.", "values": {"sites": {"Mo": {"Vzz_1e21_V_per_m2": 0.0}, "O": {"Vzz_1e21_V_per_m2": 2.61, "asymmetry": 0.0, "Vzz_axis": "along ⟨100⟩ (towards a neighbouring Mo)", "isotope": "17O", "quadrupole_coupling_size_MHz": 1.62, "highest_NQR_line_MHz": 0.485}}}, "structure": {"cell": {"a": 3.79}, "sites": [["Mo", "1a", 0, 0, 0], ["O", "3d", 0.5, 0, 0]], "relaxed_in": "r²SCAN", "starting_structure": "a calculated one from the Alexandria database"}, "ground_state": {"method": "r²SCAN", "program": "dft", "energy_above_hull_meV_per_atom": 116, "magnetic_order": "none"}, "notes_on_the_results": {"notes": ["Among the atoms of O, Vzz lies along 3 different directions.", "By Löwdin's projections, O's p orbital along the axis of Vzz holds 1.57 electrons, and the two across it 1.61 each on average. These counts move charge from anions to cations, so they compare only between sites with like neighbours, and to about 0.03 electron. In our tests an imbalance of under 0.2 electron followed the gradient poorly.", "The remaining notes are on the crystal's structure and ground state.", "The crystal lies 116 meV per atom above another structure of this formula, one from the Materials Project in space group P2_1/c.", "Another structure of this formula, a measured one (COD 9014987) in space group Pnma, lies 89 meV per atom below the crystal.", "In r²SCAN, a gap as narrow as this crystal's is often half the real one, or less."]}, "run_times": {"this_property": ["r²SCAN single point with electric field gradients (4 atoms, 686 k-points): 3 s on 4 vCPUs (AMD EPYC).", "r²SCAN single point (4 atoms, 686 k-points): 3 s on 4 vCPUs (AMD EPYC).", "Together these used 24 vCPU-seconds."]}}